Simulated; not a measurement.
{"material": "amorphous Si₀.₆Zr₀.₄O₂ on 4H-SiC", "family": "amorphous insulators on GaN and silicon carbide", "design": {"channel": "4H-SiC", "host": "Si", "guest": "Zr", "share": 0.4, "nitrogen": 0}, "what": "one cell of amorphous Si₀.₆Zr₀.₄O₂", "formula": "Zr14O70Si21", "method": "Quenched from the melt with the learned potential PET-MAD, which also gave the vibrations, and relaxed with its cell in r²SCAN (our DFT code). The gap with vibrations is from one snapshot, so its difference from the gap at rest is noisy. A gap is at Γ. It passes over one filled level for every 20 anions, and up to as many empty ones that are spread over fewer than ten atoms. The optical permittivity is from r²SCAN in VASP.", "check_against_measurements": {"summary": "Barriers for holes were compared with 18 photoemission values from three groups, mostly of simple oxides on GaN. A change of insulator within one group's values was 0.63 eV off, against 1.03 eV for predicting no change, but among the metal oxides alone it was hardly better than predicting no change. Barriers for electrons failed the same check (1.6 eV off, no better than no change), and oxynitrides, the interface's own dipole and the other properties are unchecked.", "properties": {"barrier for holes": {"bar": "missed, with an error in a change of 0.63 eV, where 0.5 was allowed and predicting no change gives 1.03", "least_change_taken_as_resolved": "0.65 eV"}}, "failed": {"barrier for electrons": "an error in a change of 1.63 eV, against a bar of 0.50 and 1.60 for predicting no change"}}, "known_limit": "Against 12 measured cases on GaN and SiC, ten of this method's conduction edges were within about 0.8 eV, as often high as low. MgO's was about 3 eV too low, and that of an oxide of Al and Ti 1.5 eV too high. So a change in the barrier for electrons between insulators was no better than predicting none.", "caveats": ["By our own rule, a cell is partly crystallised if its cations' strongest Bragg peak is over half a perfect crystal's. Glassy ones have 0.15 to 0.4 of it, and some lie between.", "The hybrid's gaps of these glasses can miss those of real films by about 2 eV either way. Silica's is 9.9 eV against a measured 8.9 (Afanas'ev and Stesmans, 2000), and MgO's barriers on GaN are 2.3 eV for holes and 0.1 for electrons, against a measured 1.2 and 2.8 (Supardan and colleagues, 2019)."], "quench_ps": 13.8, "partly_crystallised": false, "density_g_cm3": 2.947, "optical_permittivity_zz": 2.684, "gap_ev": {"r2scan": 5.387, "hse06": 6.549, "dielectric_dependent_pbe0": 8.479, "dielectric_dependent_pbe0_with_vibrations": 8.011}, "cations": {"Si": {"anions_around": 4.0, "median_bond_angstrom": 1.621}, "Zr": {"anions_around": 5.286, "median_bond_angstrom": 2.045}}, "largest_force_left_ev_angstrom": 0.024, "structure_from_learned_potential": {"lattice_angstrom": [[11.889, 0.0, 0.0], [0.0, 11.889, 0.0], [0.0, 0.0, 11.889]], "sites_fractional": [["Si", 0.9911, 0.0808, 0.4843], ["O", 0.8579, 0.5207, 0.2964], ["Si", 0.2621, 0.7102, 0.0211], ["Zr", 0.6878, 0.2928, 0.806], ["Si", 0.9885, 0.4608, 0.8213], ["O", 0.1177, 0.943, 0.0232], ["O", 0.5198, 0.5415, 0.1916], ["Zr", 0.5063, 0.8993, 0.5524], ["Zr", 0.0324, 0.8287, 0.1288], ["O", 0.1141, 0.0775, 0.4251], ["Zr", 0.0997, 0.6776, 0.8285], ["O", 0.3496, 0.4654, 0.8643], ["O", 0.3086, 0.2306, 0.4296], ["O", 0.3221, 0.8288, 0.0552], ["O", 0.8548, 0.864, 0.4006], ["O", 0.068, 0.5826, 0.4712], ["O", 0.7387, 0.5491, 0.0501], ["Si", 0.2337, 0.4062, 0.9013], ["O", 0.9358, 0.3979, 0.9276], ["O", 0.139, 0.6721, 0.6694], ["O", 0.5622, 0.491, 0.6019], ["Si", 0.8788, 0.8309, 0.8855], ["O", 0.626, 0.7567, 0.1473], ["Si", 0.8932, 0.8589, 0.5328], ["Si", 0.3169, 0.2978, 0.5477], ["O", 0.7722, 0.7776, 0.8212], ["Zr", 0.2991, 0.7772, 0.4003], ["O", 0.0077, 0.8264, 0.8267], ["O", 0.7484, 0.0662, 0.027], ["O", 0.9616, 0.9502, 0.2172], ["O", 0.4926, 0.453, 0.4008], ["O", 0.1237, 0.4993, 0.2095], ["O", 0.5646, 0.005, 0.1471], ["O", 0.5136, 0.0537, 0.6211], ["Si", 0.2422, 0.4866, 0.1476], ["O", 0.9741, 0.9655, 0.5569], ["O", 0.3178, 0.6163, 0.4004], ["Zr", 0.61, 0.3466, 0.5058], ["Si", 0.4632, 0.4428, 0.2658], ["O", 0.4093, 0.8364, 0.2561], ["O", 0.1433, 0.0894, 0.7829], ["O", 0.7858, 0.8638, 0.615], ["Si", 0.2326, 0.1864, 0.7559], ["Si", 0.6163, 0.2592, 0.2867], ["O", 0.6959, 0.3216, 0.9706], ["Si", 0.7117, 0.7826, 0.6961], ["O", 0.8686, 0.9688, 0.8672], ["O", 0.1282, 0.4812, 0.8464], ["Si", 0.8392, 0.3876, 0.31], ["O", 0.5204, 0.3257, 0.2196], ["O", 0.8605, 0.335, 0.1869], ["O", 0.2234, 0.2805, 0.8547], ["O", 0.9612, 0.1247, 0.9664], ["Zr", 0.2698, 0.0776, 0.3739], ["Zr", 0.5775, 0.8726, 0.2509], ["O", 0.963, 0.3987, 0.7044], ["O", 0.6865, 0.1832, 0.202], ["O", 0.8999, 0.8049, 0.0154], ["O", 0.2224, 0.2462, 0.6334], ["O", 0.2956, 0.6077, 0.1035], ["Zr", 0.8818, 0.3258, 0.5771], ["O", 0.9964, 0.7119, 0.2413], ["O", 0.4471, 0.2661, 0.5979], ["O", 0.3544, 0.1268, 0.7542], ["Zr", 0.0159, 0.5719, 0.3133], ["Si", 0.3953, 0.5932, 0.8383], ["O", 0.7581, 0.4613, 0.5411], ["O", 0.1568, 0.7874, 0.4823], ["O", 0.967, 0.184, 0.5673], ["O", 0.7062, 0.3539, 0.3426], ["O", 0.5868, 0.8309, 0.6868], ["Si", 0.3033, 0.8887, 0.1797], ["O", 0.1262, 0.7147, 0.0078], ["Si", 0.0824, 0.6941, 0.5469], ["Si", 0.8364, 0.0911, 0.9266], ["O", 0.9578, 0.5942, 0.8215], ["Si", 0.8681, 0.9671, 0.3111], ["O", 0.7472, 0.9754, 0.2406], ["Si", 0.6871, 0.0609, 0.1465], ["O", 0.1964, 0.8249, 0.2362], ["O", 0.9178, 0.3473, 0.4127], ["O", 0.7939, 0.1672, 0.8257], ["Zr", 0.0533, 0.0044, 0.8922], ["O", 0.2239, 0.4084, 0.0363], ["O", 0.3488, 0.9565, 0.4538], ["Zr", 0.5925, 0.6185, 0.0664], ["O", 0.4189, 0.7528, 0.5254], ["O", 0.5956, 0.8862, 0.4159], ["O", 0.7199, 0.2682, 0.6161], ["O", 0.2882, 0.6772, 0.8866], ["O", 0.4989, 0.6204, 0.9222], ["O", 0.2971, 0.021, 0.2122], ["O", 0.5716, 0.2119, 0.4044], ["Si", 0.6915, 0.5229, 0.6455], ["O", 0.7143, 0.4569, 0.7617], ["O", 0.5466, 0.2166, 0.7835], ["Si", 0.4694, 0.1593, 0.6894], ["O", 0.9558, 0.7434, 0.5633], ["O", 0.8941, 0.0792, 0.3845], ["O", 0.3318, 0.4317, 0.2328], ["Zr", 0.8149, 0.4048, 0.0415], ["O", 0.7138, 0.6546, 0.6495], ["O", 0.31, 0.4316, 0.5517], ["Zr", 0.408, 0.5673, 0.538], ["O", 0.4, 0.6098, 0.7062]]}, "structure_after_r2scan": {"lattice_angstrom": [[12.057, -0.101, -0.237], [-0.101, 12.155, -0.014], [-0.237, -0.014, 11.491]], "sites_fractional": [["Si", 0.9877, 0.0861, 0.4849], ["O", 0.8546, 0.4978, 0.24], ["Si", 0.2574, 0.707, 0.0223], ["Zr", 0.7051, 0.2925, 0.8109], ["Si", 0.9828, 0.4652, 0.8251], ["O", 0.1192, 0.9329, 0.0309], ["O", 0.52, 0.5538, 0.1834], ["Zr", 0.499, 0.8978, 0.5524], ["Zr", 0.0327, 0.8196, 0.1383], ["O", 0.1096, 0.0732, 0.4322], ["Zr", 0.0881, 0.6814, 0.8283], ["O", 0.3383, 0.4682, 0.8626], ["O", 0.3151, 0.2108, 0.4297], ["O", 0.3181, 0.8254, 0.0492], ["O", 0.8476, 0.8708, 0.402], ["O", 0.0497, 0.5871, 0.4776], ["O", 0.7307, 0.5566, 0.036], ["Si", 0.2244, 0.411, 0.9018], ["O", 0.9341, 0.4098, 0.9383], ["O", 0.1392, 0.6812, 0.6712], ["O", 0.5627, 0.4866, 0.6128], ["Si", 0.8779, 0.8373, 0.8879], ["O", 0.6294, 0.7611, 0.1527], ["Si", 0.8904, 0.8675, 0.5382], ["Si", 0.3271, 0.2839, 0.5479], ["O", 0.768, 0.7818, 0.8285], ["Zr", 0.298, 0.7669, 0.395], ["O", 0.0015, 0.8286, 0.8263], ["O", 0.7543, 0.0747, 0.0233], ["O", 0.9617, 0.9391, 0.222], ["O", 0.5072, 0.4634, 0.3962], ["O", 0.1325, 0.4955, 0.2255], ["O", 0.5659, 0.9965, 0.1265], ["O", 0.4891, 0.044, 0.636], ["Si", 0.2447, 0.4891, 0.1557], ["O", 0.9625, 0.9791, 0.5669], ["O", 0.3043, 0.6076, 0.4011], ["Zr", 0.6083, 0.3498, 0.5095], ["Si", 0.4749, 0.4515, 0.2567], ["O", 0.4083, 0.8367, 0.254], ["O", 0.1578, 0.086, 0.7927], ["O", 0.7855, 0.8599, 0.6192], ["Si", 0.2396, 0.1883, 0.7675], ["Si", 0.6152, 0.2629, 0.2807], ["O", 0.7041, 0.3277, 0.9771], ["Si", 0.709, 0.7809, 0.6971], ["O", 0.872, 0.9725, 0.8699], ["O", 0.1203, 0.4862, 0.8473], ["Si", 0.8419, 0.3736, 0.2949], ["O", 0.5375, 0.3441, 0.2056], ["O", 0.8559, 0.3032, 0.1796], ["O", 0.2103, 0.2873, 0.8558], ["O", 0.9758, 0.1163, 0.9793], ["Zr", 0.2618, 0.0638, 0.3781], ["Zr", 0.5742, 0.8778, 0.247], ["O", 0.9575, 0.3959, 0.7079], ["O", 0.6681, 0.1756, 0.1993], ["O", 0.9011, 0.8043, 0.0203], ["O", 0.234, 0.2356, 0.6349], ["O", 0.2911, 0.6106, 0.1121], ["Zr", 0.8808, 0.3336, 0.5697], ["O", 0.9995, 0.6944, 0.244], ["O", 0.4547, 0.2584, 0.6076], ["O", 0.3665, 0.1497, 0.7871], ["Zr", 0.0094, 0.5529, 0.3134], ["Si", 0.3815, 0.5933, 0.8339], ["O", 0.7535, 0.4662, 0.54], ["O", 0.1576, 0.7829, 0.4736], ["O", 0.9655, 0.1969, 0.5559], ["O", 0.7183, 0.3405, 0.3464], ["O", 0.5867, 0.8282, 0.6862], ["Si", 0.3014, 0.8871, 0.1754], ["O", 0.1227, 0.7117, 0.0102], ["Si", 0.0788, 0.7016, 0.5444], ["Si", 0.8501, 0.0946, 0.9314], ["O", 0.9508, 0.5942, 0.8133], ["Si", 0.8655, 0.9675, 0.3071], ["O", 0.7462, 0.9777, 0.2333], ["Si", 0.6836, 0.0603, 0.1369], ["O", 0.1991, 0.8205, 0.2346], ["O", 0.9298, 0.3791, 0.4047], ["O", 0.8192, 0.1786, 0.8298], ["Zr", 0.06, 0.002, 0.8971], ["O", 0.2177, 0.4141, 0.0408], ["O", 0.3398, 0.9429, 0.4577], ["Zr", 0.5944, 0.6293, 0.0582], ["O", 0.4313, 0.744, 0.51], ["O", 0.5906, 0.9068, 0.4174], ["O", 0.7267, 0.272, 0.6111], ["O", 0.2781, 0.6726, 0.8846], ["O", 0.4891, 0.6256, 0.915], ["O", 0.2936, 0.0153, 0.2108], ["O", 0.5589, 0.2267, 0.3984], ["Si", 0.6929, 0.5235, 0.6509], ["O", 0.7256, 0.4562, 0.7672], ["O", 0.5742, 0.1993, 0.7879], ["Si", 0.4733, 0.1556, 0.7056], ["O", 0.9612, 0.7598, 0.5653], ["O", 0.8941, 0.0813, 0.3765], ["O", 0.3433, 0.4334, 0.2318], ["Zr", 0.817, 0.4199, 0.0534], ["O", 0.7106, 0.654, 0.6535], ["O", 0.3256, 0.4146, 0.5385], ["Zr", 0.4086, 0.5597, 0.5312], ["O", 0.3851, 0.6075, 0.6969]]}, "run_times": ["r²SCAN and HSE06 on the channel's crystal in our DFT code (8 atoms): 8 s on 16 vCPUs (Intel Xeon).", "melt, quench and vibrations of the glass with PET-MAD, 6 runs (105 atoms): 914 to 1,838 s each on 4 vCPUs (AMD EPYC, Intel Xeon).", "r²SCAN relaxation of the glass in our DFT code, 6 runs (105 atoms): 167 to 313 s each on 16 vCPUs (AMD EPYC).", "levels of the glass in our DFT code, once with HSE06 and twice with dielectric-dependent PBE0, 6 runs (105 atoms): 193 to 270 s each on 16 vCPUs (AMD EPYC).", "melt and quench of the insulator on the channel with PET-MAD, 10 runs (285 atoms): 733 to 1,445 s each on 16 vCPUs (AMD EPYC, Intel Xeon).", "r²SCAN relaxation of the stack in our DFT code, 10 runs (381 atoms): 179 to 457 s each on 16 vCPUs (AMD EPYC, Intel Xeon)."]}